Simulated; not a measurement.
{"formula": "Sr2Al7Ge", "space_group": "P4mm", "property": "plasma frequency and Fermi velocity", "method": {"name": "r²SCAN", "program": "The DFT code and BoltzTraP2 26.3.1", "known_error": "In our tests on 28 metals, its plasma frequencies missed the measured ones by 13% in the median and were mostly too high, most of all in the magnets Fe and FeSn, at 1.7 and 2.6 times the measured."}, "notes": ["BoltzTraP2 interpolated the bands from 11160 irreducible k-points. The sums over the Fermi surface are at 300 K, without spin–orbit coupling. The plasma frequency is Drude's, unscreened. All electrons are taken to have one mean free path λ, which isn't calculated. Correlations that make electrons heavier are left out."], "values": {"plasma_frequency_eV": 4.58, "rms_fermi_velocity_1e5_m_per_s": 7.59, "resistivity_times_mean_free_path_1e-16_ohm_m2": 19.4, "lowest_plasma_frequency_eV": 2.12, "highest_plasma_frequency_eV": 5.4, "resistivity_times_mean_free_path_along_best_axis_1e-16_ohm_m2": 14.4, "resistivity_times_mean_free_path_along_worst_axis_1e-16_ohm_m2": 62.6}, "structure": {"cell": {"a": 4.482, "c": 10.954}, "sites": [["Sr", "1a", 0, 0, 0], ["Sr", "1b", 0.5, 0.5, 0.4976], ["Al", "1a", 0, 0, 0.3822], ["Al", "1a", 0, 0, 0.6229], ["Al", "1b", 0.5, 0.5, 0.1162], ["Al", "2c", 0.5, 0, 0.2483], ["Al", "2c", 0.5, 0, 0.752], ["Ge", "1b", 0.5, 0.5, 0.8829]], "relaxed_in": "r²SCAN", "starting_structure": "a calculated one from the Materials Project"}, "ground_state": {"method": "r²SCAN", "program": "dft", "energy_above_hull_meV_per_atom": 34, "magnetic_order": "none"}, "notes_on_the_results": {"notes": ["The plasma frequency is 5.40 eV in the ab plane and 2.12 along c, with a root mean square of 4.58. On their own k-mesh, these sums have 0.31 states per eV and atom at the Fermi level.", "The resistivity times λ is 14.4 × 10⁻¹⁶ Ω m² in the ab plane and 62.6 along c, with a harmonic mean of 19.4."]}, "run_times": {"this_property": ["r²SCAN single point with band energies (10 atoms, 196 k-points, bands at 50 k-points): 20 s on 4 vCPUs (AMD EPYC).", "r²SCAN single point with band energies, 17 runs (10 atoms, 196 k-points): from 8 s (bands at 105 k-points) to 40 s (bands at 2,232 k-points) on 16 vCPUs (AMD EPYC), summing to 6.8 min.", "BoltzTraP2, band interpolation and Boltzmann transport, 5 runs (10 atoms, 5 bands): from 4 s (50 irreducible k-points) to 17 s (1,536 irreducible k-points) on 4 vCPUs, summing to 39 s.", "BoltzTraP2, band interpolation and Boltzmann transport, 2 runs (10 atoms, 5 bands): 98 s (4,125 irreducible k-points) and 14 min (11,160 irreducible k-points) on 32 vCPUs (AMD EPYC).", "Together these used 10 vCPU-hours."]}}